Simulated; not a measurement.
{"formula": "BaLa2ZnO5", "space_group": "I4/mcm", "property": "relaxed structure and ground state", "method": {"name": "r²SCAN+D4", "program": "dft", "in_general": "The crystal is relaxed with density functional theory in a plane-wave PAW code, using r²SCAN+D4, with spin. That is r²SCAN, a meta-GGA functional, with the D4 correction for dispersion forces. DFT starts from a learned potential's guess (PET-MAD or PET-OMat) where that lies near the starting structure, and from the starting structure too where the guess goes far. A few collinear magnetic orders are tried wherever a moment survives, and the relaxation keeps the starting symmetry unless such an order lowers it. All this is at 0 K, for perfectly ordered crystals, without zero-point energy, spin–orbit coupling or a Hubbard U. D4 adds an attraction between pairs of atoms, whose strength goes by their elements, their numbers of neighbours and their estimated charges, and a term for triples. For many elements the pairs' strength can change abruptly with the number of neighbours, which put steps of up to 40 meV per atom in the energies of their measured crystals as we scaled the cells. Such steps turned up with Be, Na, Mg, K, Ca, Cr, Mn, Fe, Co, Ni, Rb, Sr, Tc, Ru, Pd, In, Sn, Cs, Ba, Eu, Re, Os, Tl and Pb, though seldom with some of them. Smaller ones, of up to about 7 meV per atom, also turned up with some of the other elements, most often Mo and W."}, "notes": ["The dispersion term of r²SCAN+D4 can change abruptly with an atom's number of neighbours. As we scaled measured crystals' cells, this put steps of up to 10 meV per atom in the energies of some with Ba. We didn't check this crystal or its elements' references for such a step. One could make its cell and energy wrong."], "values": {"volume_Å3_per_atom": 15.22, "density_g_per_cm3": 6.79, "formation_energy_eV_per_atom": -3.121, "band_gap_eV": 3.59, "least_direct_gap_eV": 3.89, "magnetic_order": "none"}, "structure": {"cell": {"a": 6.886, "c": 11.558}, "sites": [["Ba", "4a", 0, 0, 0.25], ["La", "8h", 0.1744, 0.6744, 0], ["Zn", "4b", 0, 0.5, 0.25], ["O", "4c", 0, 0, 0], ["O", "16l", 0.1455, 0.6455, 0.366]], "relaxed_in": "r²SCAN+D4", "starting_structure": "a measured one from the Crystallography Open Database", "before_relaxation": {"space_group": "I4/mcm", "cell": {"a": 6.91, "c": 11.598}, "sites": [["Ba", "4a", 0, 0, 0.25], ["La", "8h", 0.1737, 0.6737, 0], ["Zn", "4b", 0, 0.5, 0.25], ["O", "4c", 0, 0, 0], ["O", "16l", 0.1452, 0.6452, 0.3643]]}}, "measured": ["Measured at an unlisted temperature: a = 6.910 Å and c = 11.598 Å (Kaduk et al., Journal of Research of the National Institute of Standards and Technology, 1999; COD 6000290). The relaxed volume is 1.0% smaller. In the measured cell, the relaxed fractional coordinates put every atom within 0.02 Å of its measured place."], "notes_on_the_results": {"notes": ["Relaxed BaLa₂ZnO₅: space group I4/mcm, 18 atoms in the primitive cell, 15.22 Å³ per atom, 6.79 g/cm³", "Neighbours: Ba has 10 O (2 at 2.89 and 8 at 2.96 Å). La has 8 O (2 at 2.34, 2 at 2.54 and 4 at 2.70 Å). Zn has 4 O at 1.95 Å [ZnO₄ tetrahedron, angles 93 to 118°]. O1 has 4 La at 2.54 Å and 2 Ba at 2.89 Å. O2 has 1 Zn at 1.95 Å, 3 La (1 at 2.34 and 2 at 2.70 Å) and 2 Ba at 2.96 Å. The shortest La–Zn distance is 3.35 Å, La–La 3.40 Å, Ba–Zn 3.44 Å and Ba–La 3.85 Å.", "Formation energy: −3.121 eV per atom, from bcc Ba (space group Im-3m), double hcp La (space group P6_3/mmc), hcp Zn (space group P6_3/mmc) and O₂ molecules.", "Magnetism: no moments survive from a start with parallel spins.", "Band gap (r²SCAN+D4): 3.59 eV, indirect, from Γ to the zone-boundary point k = (0, 0, 1). The least direct gap is 3.89 eV, at a point near k = (0, 0, 0.47). Here k is in the reciprocal axes of the conventional cell."]}, "run_times": {"this_calculation": ["r²SCAN+D4 single point, 2 runs (18 atoms): 10 s (32 k-points, spin-polarised) and 10 s (144 k-points) on 4 vCPUs (AMD EPYC).", "r²SCAN+D4 relaxation (18 atoms, 32 k-points, 5 steps): 12 s on 4 vCPUs (Intel Xeon).", "r²SCAN+D4 single point with band energies, 3 runs (18 atoms, 32 k-points): from 7 s (bands at 12 k-points) to 16 s (bands at 42 k-points) on 4 vCPUs, summing to 30 s.", "Together these used 4.1 vCPU-minutes."]}}